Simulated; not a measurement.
{"formula": "CaSnO3", "space_group": "Pnma", "property": "relaxed structure and ground state", "method": {"name": "vdW-DF3-opt2", "program": "VASP 6.6.1", "in_general": "The crystal is relaxed with density functional theory in VASP, a plane-wave PAW code, using vdW-DF3-opt2, a nonlocal van der Waals functional, with spin. DFT starts from a learned potential's guess (PET-MAD or PET-OMat) where that lies near the starting structure, and from the starting structure too where the guess goes far. A few collinear magnetic orders are tried wherever a moment survives, and the relaxation keeps the starting symmetry unless such an order lowers it. All this is at 0 K, for perfectly ordered crystals, without zero-point energy, spin–orbit coupling or a Hubbard U. VASP gives the energies, forces and stresses, and our own optimiser moves the atoms and the cell, with the stress corrected for the finite cutoff."}, "structure": {"cell": {"a": 5.711, "b": 7.914, "c": 5.521}, "sites": [["Ca", "4c", 0.0562, 0.25, 0.4846], ["Sn", "4a", 0, 0, 0], ["O", "4c", 0.4566, 0.25, 0.6097], ["O", "8d", 0.1997, 0.5574, 0.6956]], "relaxed_in": "vdW-DF3-opt2", "starting_structure": "a measured one from the Crystallography Open Database", "before_relaxation": {"space_group": "Pnma", "cell": {"a": 5.681, "b": 7.906, "c": 5.532}, "sites": [["Ca", "4c", 0.0509, 0.25, 0.4869], ["Sn", "4a", 0, 0, 0], ["O", "4c", 0.4615, 0.25, 0.5994], ["O", "8d", 0.2019, 0.5514, 0.6992]]}}, "values": {"volume_Å3_per_atom": 12.48, "density_g_per_cm3": 5.5, "formation_energy_eV_per_atom": -2.465, "band_gap_eV": 2.53, "least_direct_gap_eV": 2.64, "magnetic_order": "none"}, "measured": ["Measured at an unlisted temperature: a = 5.681 Å, b = 7.906 Å and c = 5.532 Å (Vegas et al., Acta Crystallographica B, 1986; COD 9015404). The relaxed volume is 0.4% larger. In the measured cell, the relaxed fractional coordinates put every atom within 0.07 Å of its measured place."], "notes_on_the_results": {"notes": ["Relaxed CaSnO₃: space group Pnma, 20 atoms in the primitive cell, 12.48 Å³ per atom, 5.50 g/cm³", "Neighbours: Ca has 8 O at 2.31 to 2.82 Å [1 more O at 3.33 Å]. Sn has 6 O at 2.08 Å [SnO₆ octahedron]. O1 has 2 Sn at 2.08 Å (143° apart) and 2 Ca at 2.31 and 2.39 Å. O2 has 2 Sn at 2.08 Å (146° apart) and 3 Ca (1 at 2.33, 1 at 2.61 and 1 at 2.82 Å). The shortest Ca–Sn distance is 3.22 Å, Ca–Ca 3.86 Å and Sn–Sn 3.96 Å.", "Formation energy: −2.465 eV per atom, from fcc Ca (space group Fm-3m), white Sn (space group I4_1/amd; vdW-DF3-opt2 puts this form 13 meV per atom lower than grey Sn) and O₂ molecules.", "Magnetism: no moments survive from a start with parallel spins.", "Band gap (vdW-DF3-opt2): 2.53 eV, indirect, from the zone-boundary point k = (0.5, 0, 0.5) to Γ. The least direct gap is 2.64 eV, at Γ. Here k is in the reciprocal axes of the conventional cell."]}, "run_times": {"this_calculation": ["VASP, vdW-DF3-opt2 single point, 2 runs (20 atoms): 85 s (24 k-points, spin-polarised, light settings) and 2.2 min (90 k-points) on 32 vCPUs (AMD EPYC).", "The learned potential PET-OMat, finite-difference Hessian to precondition DFT's relaxation (20 atoms): 10 s on 4 vCPUs (Intel Xeon).", "VASP, vdW-DF3-opt2 relaxation (20 atoms, 24 k-points, 3 steps): 2.7 min on 32 vCPUs (AMD EPYC).", "VASP, vdW-DF3-opt2 single point with band energies (20 atoms, 36 k-points, bands at 79 k-points): 4.3 min on 32 vCPUs (AMD EPYC).", "Together these used 5.7 vCPU-hours."]}}